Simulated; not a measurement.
{"formula": "Cs2CuF4", "space_group": "Cmce", "property": "electric field gradients and quadrupole couplings", "method": {"name": "r²SCAN+U (U = 3 eV on Cu)", "program": "dft", "known_error": "In our tests on 74 crystals, none a known magnet or with a U, 83 quadrupole couplings lay typically 10% from the measured ones, but small ones can be far off, and in four salts with nearly degenerate d orbitals Fe's Mössbauer splittings were mostly 1.6 to 3 times too large."}, "notes": ["The gradients are for atoms at rest. Vzz is the tensor's principal value of largest size. A coupling is the size of eQVzz/h, for the isotope's tabulated quadrupole moment Q (Stone, IAEA, INDC(NDS)-0833, 2021). A site's number counts its element's sites in the structure's order.", "The gradients are those of the magnetic state, whose order, uneven filling of the orbitals or slight distortion can give a site a gradient or an asymmetry that the structure's symmetry forbids. Where it makes a site's atoms differ, the largest is given. An NQR line leaves out the hyperfine field of that order, which would split it.", "The remaining notes are on the crystal's structure and ground state.", "In our tests on five chlorides and bromides, the gap in r²SCAN with a U was up to 1.5 eV too narrow. We have tested no fluoride, whose gap may be several eV too narrow.", "r²SCAN+U can choose the wrong magnetic order, or give one to a crystal that really has none."], "caution": "The crystal's structure or ground state is in some doubt; see the notes after the results.", "structure": {"cell": {"a": 14.062, "b": 6.222, "c": 6.222}, "sites": [["Cs", "8d", 0.3553, 0, 0], ["Cu", "4a", 0, 0, 0], ["F", "8d", 0.1367, 0, 0], ["F", "8f", 0, 0.2176, 0.2176]], "relaxed_in": "r²SCAN+U (U = 3 eV on Cu)", "starting_structure": "a guess, made by putting other elements into another crystal's structure, and relaxing or resizing it with learned potentials"}, "values": {"sites": {"Cs": {"Vzz_1e21_V_per_m2": 0.39, "asymmetry": 0.04, "isotope": "133Cs", "quadrupole_coupling_size_MHz": 0.033, "highest_NQR_line_MHz": 0.007}, "Cu": {"Vzz_1e21_V_per_m2": -17.9, "asymmetry": 0.0, "Vzz_axis": "at 90° to its shortest bond (to F)", "isotope": "63Cu", "quadrupole_coupling_size_MHz": 95.0, "highest_NQR_line_MHz": 47.5}, "F1": {"Vzz_1e21_V_per_m2": 8.47, "asymmetry": 0.16}, "F2": {"Vzz_1e21_V_per_m2": 9.63, "asymmetry": 0.16}}}, "ground_state": {"method": "r²SCAN+U", "program": "dft", "energy_above_hull_meV_per_atom": 0, "magnetic_order": "ferromagnetic", "kind_of_order_is_decided_in_this_method": false}, "notes_on_the_results": {"notes": ["Among the atoms of Cu, Vzz lies along 2 different directions.", "By Löwdin's projections, Cu's d orbitals hold 9.18 electrons, and dxy + dx²−y² − (dxz + dyz)/2 − dz² is −0.74, with z along the axis of Vzz. These counts move charge from anions to cations, so they compare only between sites with like neighbours, and to about 0.03 electron. A positive imbalance makes Vzz more positive, but uneven p orbitals, which aren't counted, often outweigh it.", "The remaining notes are on the crystal's structure and ground state.", "The magnetic order is undecided, since the lowest states are too close to rank with confidence.", "The electrons with a U may settle in several states, and this is the lowest that a search found in this cell."]}, "run_times": {"this_property": ["r²SCAN+U single point with electric field gradients (14 atoms, 288 k-points, spin-polarised): 16 s on 16 vCPUs (AMD EPYC).", "r²SCAN+U single point (14 atoms, 288 k-points, spin-polarised): 42 s on 16 vCPUs (Intel Xeon).", "Together these used 15 vCPU-minutes."]}}